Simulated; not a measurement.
{"material": "amorphous SiO₂/largely crystalline HfO₂ with an oxide layer of 50% Mg and 50% W", "family": "dipole layers between amorphous silica and largely crystalline hafnia", "design": {"dopant": "Mg", "codopant": "W", "share": 50}, "added_cations_1e14_per_cm2": {"Mg": 3.63, "W": 3.63}, "method": "Learned potentials made this structure. NEP89 quenched the two films, and PET-MAD relaxed them, and then, with every mass set to 25 u, melted the middle of the stack at 5000 K, held it at 3200 K for 4.5 ps, cooled it to 1400 K in 9 ps and then to 100 K, and relaxed it. r²SCAN at 500 eV (PAW, Γ point, dipole correction) then relaxed it for up to 12 steps, towards 0.12 eV/Å. Atoms tagged 0 stayed where the potentials put them, and those tagged 2 moved as one body. The undoped stacks' and crystalline oxides' values were calculated beforehand in the DFT code, with the same PAW files. A threshold shift is the vacuum step of a blank, which is the same stack with a layer of HfO₂, less this stack's.", "check_against_measurements": "This method missed its check: for six elements, differences between mean shifts were 0.32 V off, where 0.25 was allowed and predicting no change gives 0.44. That supports a large change's direction, and not its size. The other quantities are unchecked. No measured shift was compared for W.", "limits": "There is no silicon channel, gate metal or fixed charge, and the layer was put at the interface by hand. The potentials have no explicit long-range electrostatics. PET-MAD's energies favour large dipoles more than r²SCAN's do, so it probably exaggerates differences between layers. The slab's free faces can set its gap. The melt's height is fixed by an assumed volume for each oxide, which the added thickness mostly repeats.", "note": "This is one small glass. Its step scatters from glass to glass by 0.6 to 1.2 V, depending on the layer, so only the mean of many is a prediction. A state's shares are as the DFT code divides it among the atoms, and another division would give other shares.", "zero_of_the_shifts": "The blank only adds HfO₂ to HfO₂, which should shift nothing, yet its vacuum step lies 0.26 ± 0.05 V from that of the stack with no layer, for an unknown cause. So the zero of these shifts is unsure by about that much, and those from the blank were mostly more negative than the measured ones. This layer's mean shift is negative from the blank and positive from the stack with no layer, so the calculation doesn't show which way it moves a threshold.", "threshold_shift_of_all_cells_V": {"mean": -0.218, "standard_error": 0.084, "cells": 128, "mean_from_the_stack_with_no_layer": 0.047}, "r2SCAN": {"vacuum_step_hafnia_less_silica_eV": -1.274, "slab_gap_eV": 3.091, "highest_filled_state_shares": {"O": 0.95, "Si": 0.0, "Hf": 0.04, "W": 0.0, "Mg": 0.0}, "lowest_empty_state_shares": {"O": 0.34, "Si": 0.01, "Hf": 0.05, "W": 0.6, "Mg": 0.0}, "threshold_shift_V": -1.111, "largest_force_left_eV_per_angstrom": 0.109, "dopants": {"Mg": {"effective_coordination_number": 3.86, "oxygen_bond_angstrom": 1.985, "share_of_its_oxygens_on_Si": 0.57, "share_of_its_oxygens_on_Hf": 0.43}, "W": {"effective_coordination_number": 4.45, "oxygen_bond_angstrom": 1.836, "share_of_its_oxygens_on_Si": 0.1, "share_of_its_oxygens_on_Hf": 0.65}}, "Si_O_Si_bridges": 43, "oxygens_on_one_Si": 10, "O_O_bonds": 0}, "structure_from_the_learned_potentials": {"cell_angstrom": [10.5, 10.5, 30.0], "elements": "O Si Si Si O O O Si O O O Si Si O Si O Si Si Si O Si O O Si O O O Si Si O O O O O Si O O Si O O Si O O O O Si O O Si O O O O Si O Si O O O Si Si O O Si O O O O O O O O Hf O O Hf O O O O Hf O O Hf Hf O Hf O O O Hf O Hf O O O O O Hf O Hf O O O Hf O O Hf O O Hf Hf O O Hf O O O O Hf Hf O O O O Hf O Hf O O Hf O O O Hf O O O Hf O Hf O O Hf W O O O O O O O W Mg O O O W Mg Mg O W O O O Mg O O", "tags": "111000111110010001101110010110011100010110000011001010110000011100100001212122111212211222111112212121112212111121222211221111222212112222221121111111111111111111111111", "positions_angstrom": [[2.961, 4.356, 12.522], [4.292, 4.177, 11.72], [6.692, 7.003, 9.389], [1.159, 3.825, 6.265], [6.919, 7.622, 6.281], [6.469, 1.469, 6.502], [9.793, 4.403, 10.257], [8.158, 4.352, 10.628], [9.05, 9.061, 11.87], [7.742, 0.801, 11.32], [3.477, 7.486, 11.924], [8.874, 3.632, 6.591], [10.361, 4.846, 8.766], [6.997, 5.063, 16.577], [3.841, 4.795, 6.069], [1.033, 4.197, 7.852], [7.846, 0.888, 7.18], [7.072, 1.461, 10.008], [4.079, 0.389, 10.147], [4.77, 3.497, 5.67], [7.855, 0.805, 14.339], [10.421, 0.708, 10.954], [5.837, 7.892, 13.089], [8.081, 8.376, 7.165], [1.217, 0.791, 8.502], [7.805, 4.223, 12.228], [1.856, 8.238, 7.683], [5.703, 4.19, 15.934], [1.221, 0.243, 10.084], [8.982, 2.022, 6.884], [10.392, 9.069, 9.135], [5.191, 5.559, 11.826], [4.34, 9.888, 11.403], [5.386, 3.063, 12.216], [2.26, 1.358, 7.399], [3.602, 4.779, 7.668], [3.718, 9.927, 8.892], [9.153, 0.177, 11.848], [2.317, 4.683, 5.477], [7.509, 3.021, 9.976], [6.64, 3.507, 13.161], [7.567, 8.204, 8.724], [1.594, 2.268, 6.25], [10.159, 4.002, 5.639], [4.715, 6.122, 5.747], [6.066, 3.047, 6.553], [0.587, 6.858, 12.64], [5.448, 1.232, 9.969], [0.318, 7.854, 8.158], [0.245, 6.421, 8.932], [1.696, 9.307, 11.135], [8.157, 9.908, 6.624], [5.671, 2.728, 16.505], [4.162, 3.597, 8.611], [9.204, 0.628, 13.429], [5.126, 7.146, 11.865], [7.372, 3.883, 6.029], [3.384, 2.216, 8.212], [7.768, 0.681, 8.765], [3.17, 9.232, 7.516], [5.41, 7.195, 6.757], [4.016, 3.941, 10.14], [7.536, 5.75, 10.008], [3.073, 9.118, 12.055], [5.585, 6.609, 8.272], [2.811, 0.039, 6.623], [2.628, 1.054, 10.551], [9.612, 7.793, 7.038], [8.996, 4.578, 7.913], [4.389, 8.449, 6.825], [5.712, 3.369, 8.125], [4.743, 7.55, 15.486], [4.232, 0.108, 24.095], [0.781, 4.045, 18.312], [5.704, 0.109, 22.71], [3.105, 0.036, 20.385], [2.939, 8.865, 24.467], [8.224, 7.107, 22.515], [10.057, 5.192, 15.542], [6.642, 9.046, 20.943], [1.4, 3.582, 20.111], [8.227, 3.608, 22.516], [9.331, 8.897, 20.613], [4.232, 3.608, 24.097], [6.816, 5.361, 23.001], [4.1, 8.577, 20.127], [2.545, 7.076, 20.187], [5.699, 7.109, 22.707], [0.133, 1.858, 24.518], [0.132, 8.859, 24.52], [4.39, 4.788, 18.716], [9.708, 0.719, 19.483], [7.777, 3.681, 20.243], [7.2, 1.826, 20.886], [1.678, 5.392, 20.914], [2.978, 0.109, 22.509], [5.38, 8.857, 24.523], [1.715, 8.993, 20.851], [9.484, 3.608, 24.098], [4.29, 0.684, 18.776], [1.565, 5.363, 22.996], [2.712, 8.779, 16.799], [8.107, 0.803, 15.948], [7.596, 7.856, 16.324], [1.569, 1.86, 22.994], [0.448, 7.111, 22.705], [9.575, 4.697, 20.437], [6.819, 1.858, 23.003], [6.901, 10.007, 14.068], [1.797, 1.681, 20.846], [3.163, 6.792, 16.325], [9.177, 6.673, 20.299], [5.704, 3.609, 22.71], [7.088, 5.608, 20.81], [1.568, 8.861, 22.993], [0.453, 0.11, 22.704], [0.13, 5.36, 24.52], [5.377, 5.36, 24.523], [0.432, 7.304, 19.39], [9.756, 4.096, 17.228], [9.482, 7.109, 24.097], [8.23, 0.102, 22.517], [6.02, 3.704, 19.162], [9.871, 9.839, 17.459], [8.913, 5.803, 18.159], [7.988, 10.481, 20.413], [2.976, 3.611, 22.513], [9.486, 0.106, 24.096], [8.19, 5.361, 24.471], [8.193, 1.861, 24.472], [0.246, 9.332, 19.28], [2.936, 5.364, 24.466], [2.866, 6.349, 18.307], [5.87, 7.722, 10.566], [6.817, 8.859, 23.0], [2.972, 7.118, 22.511], [0.451, 3.611, 22.705], [2.94, 1.861, 24.466], [4.229, 7.11, 24.096], [5.38, 1.858, 24.523], [5.79, 7.341, 20.235], [1.963, 10.322, 18.75], [8.19, 8.858, 24.473], [5.009, 9.197, 14.547], [9.033, 0.94, 17.569], [8.654, 6.754, 13.722], [4.319, 5.937, 20.4], [1.935, 6.346, 14.866], [2.442, 1.134, 16.355], [5.614, 6.69, 18.241], [5.998, 4.421, 14.35], [7.664, 7.579, 19.175], [10.298, 6.664, 14.392], [5.893, 1.865, 18.196], [4.852, 10.326, 16.224], [3.148, 3.46, 19.299], [4.365, 4.988, 16.534], [3.305, 10.464, 17.22], [7.751, 8.374, 13.194], [2.34, 6.054, 12.966], [8.497, 2.893, 18.419], [7.349, 6.646, 17.496], [7.357, 0.494, 18.47], [10.361, 8.132, 15.254], [3.223, 9.429, 13.626], [0.027, 8.08, 11.068], [10.152, 2.104, 16.759], [7.22, 2.213, 13.915]]}, "structure_after_r2SCAN": {"cell_angstrom": [10.5, 10.5, 30.0], "elements": "O Si Si Si O O O Si O O O Si Si O Si O Si Si Si O Si O O Si O O O Si Si O O O O O Si O O Si O O Si O O O O Si O O Si O O O O Si O Si O O O Si Si O O Si O O O O O O O O Hf O O Hf O O O O Hf O O Hf Hf O Hf O O O Hf O Hf O O O O O Hf O Hf O O O Hf O O Hf O O Hf Hf O O Hf O O O O Hf Hf O O O O Hf O Hf O O Hf O O O Hf O O O Hf O Hf O O Hf W O O O O O O O W Mg O O O W Mg Mg O W O O O Mg O O", "tags": "111000111110010001101110010110011100010110000011001010110000011100100001212122111212211222111112212121112212111121222211221111222212112222221121111111111111111111111111", "positions_angstrom": [[2.908, 4.466, 12.471], [4.252, 4.277, 11.698], [6.682, 7.024, 9.384], [1.159, 3.825, 6.265], [6.919, 7.622, 6.281], [6.469, 1.469, 6.502], [9.795, 4.408, 10.255], [8.16, 4.393, 10.596], [9.099, 9.222, 11.907], [7.745, 0.887, 11.312], [3.465, 7.605, 11.892], [8.874, 3.632, 6.591], [10.361, 4.846, 8.766], [6.943, 5.581, 16.415], [3.841, 4.795, 6.069], [1.033, 4.197, 7.852], [7.846, 0.888, 7.18], [7.083, 1.505, 9.984], [4.099, 0.44, 10.107], [4.77, 3.497, 5.67], [7.861, 1.026, 14.271], [10.443, 0.847, 10.928], [5.806, 8.041, 13.066], [8.081, 8.376, 7.165], [1.217, 0.791, 8.502], [7.79, 4.332, 12.185], [1.856, 8.238, 7.683], [5.692, 4.609, 15.847], [1.266, 0.368, 10.108], [8.982, 2.022, 6.884], [10.392, 9.069, 9.135], [5.144, 5.669, 11.789], [4.352, 9.97, 11.386], [5.35, 3.186, 12.221], [2.26, 1.358, 7.399], [3.602, 4.779, 7.668], [3.718, 9.927, 8.892], [9.182, 0.331, 11.842], [2.317, 4.683, 5.477], [7.51, 3.065, 9.944], [6.602, 3.694, 13.129], [7.567, 8.204, 8.724], [1.594, 2.268, 6.25], [10.159, 4.002, 5.639], [4.715, 6.122, 5.747], [6.066, 3.047, 6.553], [0.608, 7.035, 12.552], [5.462, 1.282, 9.934], [0.318, 7.854, 8.158], [0.245, 6.421, 8.932], [1.702, 9.444, 11.099], [8.157, 9.908, 6.624], [5.712, 3.176, 16.479], [4.162, 3.597, 8.611], [9.228, 0.874, 13.39], [5.111, 7.259, 11.852], [7.372, 3.883, 6.029], [3.384, 2.216, 8.212], [7.768, 0.681, 8.765], [3.17, 9.232, 7.516], [5.41, 7.195, 6.757], [4.01, 3.97, 10.128], [7.543, 5.786, 9.981], [3.061, 9.227, 12.032], [5.585, 6.609, 8.272], [2.811, 0.039, 6.623], [2.677, 1.16, 10.524], [9.612, 7.793, 7.038], [8.996, 4.578, 7.913], [4.389, 8.449, 6.825], [5.712, 3.369, 8.125], [4.791, 7.931, 15.499], [4.297, 0.665, 23.972], [0.858, 4.46, 18.209], [5.769, 0.666, 22.588], [3.151, 0.58, 20.24], [3.004, 9.422, 24.345], [8.29, 7.664, 22.393], [10.124, 5.482, 15.452], [6.71, 9.584, 20.82], [1.47, 4.115, 20.029], [8.293, 4.165, 22.394], [9.38, 9.4, 20.5], [4.297, 4.165, 23.975], [6.881, 5.918, 22.879], [4.152, 9.115, 19.978], [2.607, 7.613, 20.075], [5.764, 7.666, 22.585], [0.198, 2.415, 24.396], [0.198, 9.416, 24.398], [4.441, 5.303, 18.626], [9.765, 1.208, 19.351], [7.829, 4.22, 20.129], [7.247, 2.363, 20.764], [1.729, 5.944, 20.8], [3.044, 0.666, 22.387], [5.445, 9.414, 24.4], [1.768, 9.541, 20.731], [9.549, 4.165, 23.976], [4.332, 1.18, 18.618], [1.631, 5.92, 22.873], [2.727, 9.229, 16.688], [8.103, 1.067, 15.873], [7.636, 8.33, 16.159], [1.634, 2.417, 22.872], [0.513, 7.669, 22.582], [9.631, 5.234, 20.286], [6.884, 2.415, 22.88], [6.92, 10.228, 13.96], [1.835, 2.208, 20.726], [3.145, 7.221, 16.241], [9.209, 7.223, 20.174], [5.769, 4.166, 22.588], [7.155, 6.165, 20.688], [1.633, 9.418, 22.871], [0.518, 0.667, 22.582], [0.196, 5.917, 24.398], [5.442, 5.917, 24.401], [0.474, 7.827, 19.251], [9.802, 4.515, 17.181], [9.547, 7.666, 23.975], [8.295, 0.659, 22.395], [6.077, 4.248, 19.076], [9.932, 10.291, 17.341], [8.921, 6.274, 17.997], [8.058, 11.007, 20.311], [3.042, 4.168, 22.391], [9.552, 0.663, 23.974], [8.256, 5.918, 24.349], [8.258, 2.418, 24.35], [0.308, 9.838, 19.162], [3.002, 5.922, 24.344], [2.895, 6.826, 18.217], [5.882, 7.788, 10.55], [6.883, 9.416, 22.878], [3.038, 7.675, 22.389], [0.517, 4.168, 22.583], [3.006, 2.419, 24.344], [4.294, 7.668, 23.973], [5.446, 2.415, 24.401], [5.842, 7.894, 20.095], [2.021, 10.824, 18.61], [8.256, 9.415, 24.351], [5.018, 9.494, 14.449], [9.048, 1.364, 17.453], [8.671, 6.964, 13.677], [4.379, 6.485, 20.29], [1.979, 6.642, 14.782], [2.478, 1.565, 16.175], [5.656, 7.194, 18.126], [5.974, 4.702, 14.248], [7.715, 8.104, 19.011], [10.335, 6.937, 14.308], [5.956, 2.37, 18.174], [4.868, 10.728, 16.041], [3.226, 3.975, 19.245], [4.355, 5.407, 16.446], [3.348, 10.921, 17.064], [7.724, 8.547, 13.159], [2.328, 6.176, 12.917], [8.504, 3.356, 18.328], [7.374, 7.127, 17.341], [7.388, 0.957, 18.387], [10.413, 8.416, 15.154], [3.187, 9.58, 13.589], [0.009, 8.226, 11.018], [10.114, 2.543, 16.605], [7.184, 2.424, 13.908]]}, "run_times": ["melt and quench of 2 cells with the learned potential PET-MAD, 64 runs (168 atoms): 2,163 to 6,279 s each on 4 vCPUs (AMD EPYC, Intel Xeon).", "r²SCAN relaxation, 128 runs (168 atoms): 108 to 1,215 s each on 16 vCPUs (AMD EPYC, Intel Xeon).", "HSE06 single point, 4 runs (168 atoms): 489 to 774 s each on 16 vCPUs (AMD EPYC)."]}